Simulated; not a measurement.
{"what": "The passage of one Sn atom through monolayer 1H-MoSe₂ with a vacancy of one Mo and all its six Se neighbours.", "series": ["Metals through monolayer 1H-MoSe₂ with a vacancy of one Mo and all its six Se neighbours (the metal changes)", "Sn through openings in monolayer 1H-MoSe₂ (the opening changes)"], "method": "Plane-wave PAW DFT in our DFT code, with a smooth cutoff about 450 eV, Gaussian smearing of 0.01 eV, a dipole correction and a search for lower electronic states at each minimum and top. Structures, and every value that names no other method, are from r²SCAN+rVV10 on Γ alone, at its own lattice constant. The values of HSE06+rVV10, rev-vdW-DF2, RPBE are single points at those structures, and not their own minima or saddles. HSE06's rVV10 has our DFT code's own fitted damping. RPBE has no dispersion. Each value under energies includes the change that r²SCAN+rVV10 gave on a Γ-centred 3×3 k-mesh. The periodic cell is neutral, with one guest, and the sheet free-standing, with no substrate, metal film or field. Energies are static, with no zero-point or thermal terms, and with collinear spin and no spin–orbit coupling.", "search": "The learned potential PET-MAD-S 1.6 proposed the structures: it dropped the atom on up to ten spots of each face (or of one, where they're alike) and put it at 16 random places in the sheet, all within 3.9 Å of the defect's middle. The minima and tops given here were then relaxed in r²SCAN+rVV10, with every atom free and the cell fixed, the tops by a climbing elastic band. The atom was also dropped into the widest channel in r²SCAN+rVV10 itself. The path is the lowest over all those hops, which may be joined through copies by symmetry. Hops that looked far lower than the highest weren't climbed. No path was tried on which the atom stays behind in place of one of the sheet's, so a lower route may exist.", "lab_check": "The barriers are unchecked, as we found no measured one for a metal's passage through a known opening. Against related measurements, mostly on supported sheets or bulk crystals, r²SCAN+rVV10 missed two of our marks. Taking a top under the free atom's energy plus 0.3 eV as passable, it gave 4 of 5 reported outcomes (3 of them inferred with DFT's help), but not the only one that was blocked, Au at bilayer silica. For K on graphene it gave a binding 46% (0.46 eV) stronger, and a height just over 7% lower, than those on graphite, against marks of 25% and 7%. It met our marks on 6 bond lengths in graphene's holes (1.2% off on average; 4 are EXAFS fits of N-doped carbon powders) and on adatoms' sites and magnetism (5 of 6 right, but not Co's site).", "known_errors": "The search can miss a lower path or minimum. A second one, with other random starts and twice the effort, moved 5 of 58 random cases' barriers by over 0.1 eV: one down by 0.4 eV (53%), and four up by 8 to 14%. Another learned potential led DFT to a barrier over 0.1 eV lower in 2 of 27 (by 4 to 5%), and to such a deeper minimum in 1 of 28 (by 7% of its binding). Cells about twice as large moved 10 barriers by 0.05 eV on average (1.5% of their mean, but 45% of the smallest), and their binding energies by up to 7%, though the cases that depend most on the k-mesh weren't among them. In 4 cases VASP, on the same structures, differed by up to 0.02 eV in the barrier (at most 8%) and up to 0.13 eV in the binding energy (29% of that one).", "definitions": "A minimum counts if the guest has pulled none of the sheet's atoms from its place and lies within 4.7 Å of the defect's axis, or else only where no other was found. A landing is the lowest such one that an atom dropped from that side relaxed into, which can lie within the sheet, or at which the proposed paths stopped at over 2.2 Å from the middle on that side, if the way from there has the same top. A barrier is the path's top over that landing, so it leaves out the energy to get away again afterwards. The binding energy is the free atom's and the empty sheet's, less that of the deepest minimum that counts, which needn't lie on the path. A height is over the sheet's middle plane, as that lies about the atom. The solid metal is β-Sn.", "empty_sheet": {"cell": "Mo26Se48", "unstrained_lattice_constant_A": 3.304, "faces_are_alike": true, "widest_straight_channel_radius_to_the_nuclei_A": 3.23, "cell_moment_muB": {"r²SCAN+rVV10": 4.0, "HSE06+rVV10": 4.0, "rev-vdW-DF2": 0.01, "RPBE": 4.0}, "highest_filled_and_lowest_empty_level_from_the_upper_vacuum_eV": {"r²SCAN+rVV10": [-5.34, -5.01], "HSE06+rVV10": [-5.64, -4.82]}, "about": "This is the lowest form that was found from starts near the plain cut. One whose atoms have hopped to other sites could be lower.", "largest_move_as_the_opening_relaxed_A": 0.41}, "free_atom_moment_muB": {"r²SCAN+rVV10": 2.0, "HSE06+rVV10": 2.0, "rev-vdW-DF2": 2.0, "RPBE": 2.0}, "outcome": "From above the atom relaxes as far as it does from below, so no barrier was found on the way in. What holds it back is the depth of its minimum. In r²SCAN+rVV10 the opening holds the atom 5.8 eV more tightly than the perfect sheet does, so getting away costs more than passing.", "energies": {"barrier_from_above_eV": {"r²SCAN+rVV10": 0.0}, "binding_energy_eV": {"r²SCAN+rVV10": 6.87, "HSE06+rVV10": 6.87, "rev-vdW-DF2": 6.76, "RPBE": 6.08}, "deepest_minimum_over_the_solid_metal_eV": {"r²SCAN+rVV10": -3.48}, "deepest_minimum_over_an_adatom_on_the_perfect_sheet_eV": {"r²SCAN+rVV10": -5.76, "HSE06+rVV10": -5.76, "rev-vdW-DF2": -5.65, "RPBE": -5.49}}, "agreement": {"binding_energy": "The 4 functionals span 0.79 eV (11% of r²SCAN+rVV10's value), and agree on the sign."}, "landing_from_above": {"height_A": -0.01, "nearest_neighbours_A": {"Mo": [3.04, 3.04, 3.04, 3.04, 3.04, 3.04]}, "guest_hirshfeld_moment_muB": 0.04, "guest_bader_charge_e": -0.19, "largest_move_of_a_sheet_atom_A": 0.27, "cell_moment_muB": {"r²SCAN+rVV10": 2.0, "HSE06+rVV10": 2.0, "rev-vdW-DF2": 2.0, "RPBE": 2.0}, "highest_filled_and_lowest_empty_level_from_the_upper_vacuum_eV": {"r²SCAN+rVV10": [-5.49, -5.04], "HSE06+rVV10": [-5.76, -4.92]}}, "structures": {"about": "Cartesian positions in Å, from r²SCAN+rVV10, of the guest and of 24 of the sheet's atoms about its way.", "cell": [[14.866, 8.583, 0.0], [-14.866, 8.583, 0.0], [0.0, 0.0, 17.0]], "empty": ["Mo 3.23 -0.29 0.00", "Se 4.89 -0.98 1.68", "Se 4.89 -0.98 -1.68", "Se -2.96 1.71 1.56", "Se -2.96 1.71 -1.56", "Mo -1.33 2.95 0.00", "Se -1.60 4.72 1.68", "Se -1.60 4.72 -1.68", "Mo 1.36 2.97 0.00", "Se 2.98 1.72 1.58", "Se 2.98 1.72 -1.58", "Se 1.60 4.74 1.69", "Se 1.60 4.74 -1.69", "Mo -1.89 -2.66 0.00", "Se 0.00 -3.44 1.58", "Se 0.00 -3.44 -1.58", "Mo 1.86 -2.65 0.00", "Se 3.29 -3.75 1.69", "Se 3.29 -3.75 -1.68", "Se -3.30 -3.76 1.69", "Se -3.30 -3.76 -1.69", "Se -4.89 -0.98 1.68", "Se -4.89 -0.98 -1.68", "Mo -3.22 -0.32 0.00"], "landing_from_above": ["Sn 0.00 0.00 -0.01", "Mo 3.04 -0.13 0.00", "Se 4.79 -0.92 1.64", "Se 4.79 -0.92 -1.64", "Se -3.07 1.77 1.65", "Se -3.07 1.77 -1.65", "Mo -1.41 2.70 0.00", "Se -1.60 4.60 1.64", "Se -1.60 4.61 -1.64", "Mo 1.41 2.70 0.00", "Se 3.07 1.77 1.65", "Se 3.07 1.77 -1.65", "Se 1.60 4.60 1.64", "Se 1.60 4.61 -1.64", "Mo -1.63 -2.57 0.00", "Se 0.00 -3.55 1.65", "Se 0.00 -3.55 -1.65", "Mo 1.63 -2.57 0.00", "Se 3.19 -3.69 1.64", "Se 3.19 -3.69 -1.64", "Se -3.19 -3.69 1.64", "Se -3.19 -3.69 -1.64", "Se -4.79 -0.92 1.64", "Se -4.79 -0.92 -1.64", "Mo -3.04 -0.13 0.00"]}, "run_times": ["relaxation with r²SCAN+rVV10 in our DFT code (3 atoms): 7 s on 8 vCPUs (AMD EPYC).", "starting structures, relaxed by the learned potential PET-MAD-S 1.6 (74 atoms): 54 s on 4 vCPUs (AMD EPYC).", "r²SCAN+rVV10 relaxations in our DFT code, with searches for lower electronic states, 22 runs (74 to 75 atoms): 702 to 11,163 s each on 16 vCPUs (AMD EPYC, Intel Xeon).", "a search for resting places and paths, by the learned potential PET-MAD-S 1.6 (75 atoms): 309 s on 8 vCPUs (AMD EPYC).", "single points in our DFT code, with searches for lower electronic states, by r²SCAN+rVV10, rev-vdW-DF2, RPBE, 3 runs (1 to 75 atoms): 136 to 1,983 s each on 16 vCPUs (AMD EPYC, Intel Xeon).", "HSE06+rVV10 single point in our DFT code, started from r²SCAN+rVV10's, with searches for lower electronic states, 2 runs (74 to 75 atoms): 77 to 257 s each on one H100.", "HSE06+rVV10 single point in our DFT code, started from r²SCAN+rVV10's, with searches for lower electronic states (1 atoms): 23 s on one H200.", "r²SCAN+rVV10 relaxation of the solid metal in our DFT code (2 atoms): 20 s on 8 vCPUs (AMD EPYC)."]}